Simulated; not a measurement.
{"step": "Ru(CH2CHCHCH)(PhEt)* → Ru(PhEt)* + CH2CHCHCH*", "abbreviations": {"PhEt": "ethylbenzene, C8H10"}, "face": "Ru(10-15)", "about": "Part of a network of reactions for the thermal atomic layer deposition of Ru on itself. The slab was cut from the crystal at rev-vdW-DF2's lattice (a = 2.711, c = 4.276 Å), and is 7.2 Å thick, with its lowest 50% of atoms held. It has narrow (0001) terraces, between steps of both close-packed sorts. In rev-vdW-DF2's tests of this slab with Cl, CO and an adatom, a finer k-mesh than the energies' moved an energy of adsorption by up to 0.01 eV (0.6%), a wider cell (where the site was the same) by 0.01 eV (0.6%), and more held layers by 0.13 eV (7.0%), where the percentages are of those energies' mean size.", "method": "Plane-wave PAW DFT in our DFT code. rev-vdW-DF2 made the structures and vibrations, from starts that learned potentials proposed, and r²SCAN+rVV10, optB88-vdW and RPBE are single points on those structures. optB88-vdW is close kin to rev-vdW-DF2, so their agreement shows little, and RPBE has no dispersion, so it binds large fragments too weakly. A star marks what is adsorbed. Each fragment is alone in its cell on a clean face, where a film that grows is crowded and rough. Energies are electronic, with no zero-point energy unless they say so. The slab is Ru100, with its lowest 50 atoms held, in a cell of 1.69 nm² by 25 Å, with a dipole correction. Its k-mesh is 2×2 shifted for structures and 2×2 shifted for energies, which are extrapolated from a Gaussian smearing of 0.2 eV. Each energy had a search for lower electronic states. rev-vdW-DF2's also tested for a magnet, and the other methods have spin only where it found one. Wavenumbers are with the slab held still, so by the reduced mass the stretch of a bond to one of its atoms is too low, by up to about half where that atom is much the lighter. Reactants and products are each at their lowest found, and apart, from runs that aren't among those timed here. Atoms count as bonded within 1.22 times the sum of their covalent radii plus 0.1 Å, and hollows of different stacking aren't told apart.", "search": "The learned potential PET-MAD began 32 scans, and refined the lowest, which it also tried at 24 other places. Another learned potential climbed from 32 copies of the lowest tops. DFT tried 1 of the lowest paths, and a lower one may exist. Moves between sites and conformers are taken to be faster than the step. One calculator jumped between all these structures, which is the likely cause of any warning on its trajectory's energy.", "known_errors": ["Against 15 barriers of small molecules on Ru, Rh, Ir and NiAl, derived from measurements (three are those of functionals that match molecular beams, one of them RPBE), the mean absolute error was 0.41 eV (46% of the mean size) in rev-vdW-DF2, 0.50 (55%) in r²SCAN+rVV10, 0.35 (39%) in optB88-vdW and 0.16 (18%) in RPBE. On average rev-vdW-DF2 put the 7 from the gas 0.56 eV (77%) too low, the 5 splittings on the surface 0.29 eV (31%) too low and the 3 recombinations 0.28 eV (22%) too high. In rev-vdW-DF2, 29 differences between them of over 0.2 eV (0.87 on average) were 58% off, and 86% had the right sign. So rev-vdW-DF2 missed our pass mark (0.2 eV and 25%, with differences under 50% off and 85% right in sign). RPBE met it. Trends between faces are barely tested. No measured case had a halogen, a precursor or a large ligand, or was on Mo or a silicide.", "In all 26 whole reactions that were checked against tabulated enthalpies (of metal halides, carbonyls and RuO₄), all four methods put the way from the gaseous precursor to the film too far uphill, by a mean 1.6 to 1.9 eV a molecule (47% to 57% of the mean size). Their spread doesn't show this error, and how it's shared among the steps is unknown.", "A random 162 steps were searched again on PET-MAD alone, about three times as hard and from another seed. In rev-vdW-DF2 its top was over 0.1 eV lower (about 14% of a typical barrier) in 24, and that much higher in 11. Only 10 of the lower ones were converged saddles that lead to the products, and those were at most 0.5 eV lower.", "As a test of the program alone, VASP made r²SCAN+rVV10 single points on the same structures for 1099 steps of smaller fragments without spin. Its barriers differed from our DFT code's by a mean 0.004 eV (0.6% of their mean size), and by at most 0.03."], "outcome": "The top is a saddle that was converged on DFT's forces, with a negative curvature along its mode. DFT relaxations from its two sides gave the structures before and after it. Those could stop at 0.05 eV/Å, so either may be a shelf and no true minimum.", "top_above_the_reactants_eV": {"rev-vdW-DF2": 0.42, "r²SCAN+rVV10": 0.5, "optB88-vdW": 0.42, "RPBE": 0.37, "range": "0.13 eV, 30% of their mean size (0.08 eV without RPBE)"}, "reaction_energy_eV": {"rev-vdW-DF2": -0.05, "r²SCAN+rVV10": -0.11, "optB88-vdW": 0.04, "RPBE": -0.03, "range": "0.15 eV, of values near zero (0.15 eV without RPBE)", "signs": "differ"}, "rates": {"about": "By transition-state theory, at kT/h over the highest in free energy of the top and the two sides, with no tunnelling, diffusion or count of equivalent paths. Where two fragments meet, a constant is per site, and is to be multiplied by both coverages. The adsorbate's atoms vibrate harmonically on a rigid slab, with imaginary modes and those under 50 cm⁻¹ raised to that, which understates the entropy of what is loosely bound.", "°C": [200, 300, 400], "forward": {"rev-vdW-DF2_zero_point_change_to_the_top_eV": -0.04, "rev-vdW-DF2_prefactor_over_the_top_at_300_°C_per_s": "8.5e+12", "log10_rate_constant_per_s": {"rev-vdW-DF2": [8.8, 9.6, 10.1], "r²SCAN+rVV10": [8.0, 8.9, 9.6], "optB88-vdW": [8.8, 9.6, 10.1], "RPBE": [9.4, 10.1, 10.5], "range": [1.4, 1.2, 0.9], "range_without_RPBE": [0.8, 0.7, 0.5]}}, "backward": {"rev-vdW-DF2_zero_point_change_to_the_top_eV": 0.04, "rev-vdW-DF2_prefactor_over_the_top_at_300_°C_per_s": "4.1e+12", "log10_rate_constant_per_s": {"rev-vdW-DF2": [7.1, 8.1, 8.8], "r²SCAN+rVV10": [5.7, 6.9, 7.8], "optB88-vdW": [8.0, 8.8, 9.4], "RPBE": [8.0, 8.8, 9.4], "range": [2.3, 1.9, 1.6], "range_without_RPBE": [2.3, 1.9, 1.6]}}}, "in_rev-vdW-DF2": {"apart": {"Ru(CH2CHCHCH)(PhEt)*": "Ru to 5 Ru; C to 1 Ru (×8); C to 2 Ru", "Ru(PhEt)*": "Ru to 5 Ru; C to 1 Ru (×4)", "CH2CHCHCH*": "C to 3 Ru; H to 1 Ru; C to 2 Ru (×2); C to 1 Ru"}, "along_the_path": {"before": {"eV_against_the_top_on_the_structures_mesh": -0.43, "parting_Ru1–C20_Å": 2.04, "bonded": "Ru to 5 Ru; C to 1 Ru (×8); C to 2 Ru"}, "top": {"eV_against_the_top_on_the_structures_mesh": 0.0, "parting_Ru1–C20_Å": 2.49, "bonded": "Ru to 5 Ru; C to 1 Ru (×6); C to 2 Ru (×2); H to 1 Ru"}, "after": {"eV_against_the_top_on_the_structures_mesh": -0.08, "parting_Ru1–C20_Å": 2.87, "bonded": "Ru to 5 Ru; C to 1 Ru (×6); C to 2 Ru (×2); H to 1 Ru"}}, "at_the_top": {"bonds_to_the_slab_Å": {"Ru1–Ru(s)": [2.51, 2.52, 2.52, 2.72, 2.73], "C9–Ru(s)": [2.44], "C10–Ru(s)": [2.17], "C14–Ru(s)": [2.16], "C16–Ru(s)": [2.4], "C20–Ru(s)": [2.04, 2.41], "C22–Ru(s)": [2.35], "C24–Ru(s)": [2.19], "C26–Ru(s)": [2.23, 2.35], "H27–Ru(s)": [1.96]}, "own_bonds_Å": {"C2–C6": 1.53, "C6–C9": 1.51, "C9–C10": 1.44, "C10–C12": 1.44, "C12–C14": 1.44, "C14–C16": 1.43, "Ru1–C18": 2.13, "C9–C18": 1.45, "C16–C18": 1.45, "Ru1–C20": 2.49, "C20–C22": 1.48, "C22–C24": 1.41, "C24–C26": 1.45, "C26–H27": 1.15}, "bader_charge_e": -0.74, "bader_charges_e": {"Ru1": 0.22, "C2": -0.04, "C6": 0.07, "C9": -0.08, "C10": -0.11, "C12": -0.11, "C14": -0.1, "C16": -0.1, "C18": -0.13, "C20": -0.4, "C22": -0.09, "C24": -0.1, "C26": -0.22}, "work_function_eV": {"clean": 4.87, "with_it": 3.87}, "d_band_centre_of_the_bonded_atoms_when_clean_eV": -1.42, "largest_move_of_a_slab_atom_Å": 0.12, "wavenumbers_cm-1": "235i 57 74 82 124 135 138 141 162 179 189 234 235 242 281 308 310 344 348 391 435 464 485 501 531 557 563 621 635 710 731 741 756 773 777 793 846 853 858 919 942 947 951 953 966 1019 1031 1043 1055 1067 1099 1111 1141 1144 1228 1244 1294 1311 1322 1329 1354 1388 1393 1405 1407 1409 1412 1435 1469 2421 2640 2825 2897 2933 2955 2962 2999 2999 3016 3052 3059 3064 3068 3087", "structure_Å": "Ru1 0.00 0.00 0.55; C2 -0.58 4.07 2.29; H3 -1.15 3.92 1.34; H4 -1.25 4.66 2.93; H5 0.34 4.69 2.15; C6 -0.27 2.71 2.90; H7 0.00 2.85 3.97; H8 -1.19 2.10 2.90; C9 0.85 1.90 2.27; C10 2.09 2.54 1.93; H11 2.25 3.60 2.13; C12 3.26 1.73 1.66; H13 4.23 2.25 1.56; C14 3.26 0.32 1.94; H15 4.21 -0.18 2.15; C16 2.01 -0.32 2.22; H17 2.02 -1.36 2.56; C18 0.81 0.46 2.47; H19 0.08 0.07 3.18; C20 -1.92 -1.41 1.29; H21 -1.23 -2.02 1.90; C22 -3.01 -0.65 1.93; H23 -2.79 0.36 2.31; C24 -4.27 -1.19 2.25; H25 -4.98 -0.62 2.85; C26 -4.65 -2.45 1.64; H27 -3.94 -3.34 1.82; H28 -5.67 -2.80 1.76; Ru(s) -0.63 1.29 -1.52; Ru(s) 0.73 -1.23 -1.52; Ru(s) -1.91 -1.02 -0.71; Ru(s) 1.34 2.28 -0.09; Ru(s) 2.65 -0.12 -0.08; Ru(s) -3.04 -3.17 0.08; Ru(s) -4.45 -0.85 0.10"}}, "notes": ["Whatever has over nine atoms other than H is in a wider cell than the rest. Each energy is taken against its own cell's clean slab."], "doubts": ["Some of these results are doubtful; see the notes after them."], "notes_on_the_results": {"doubts": ["Ru(CH2CHCHCH)(PhEt)* has a ring that lies on the slab, and holds its Ru by only one carbon, so it's well on the way to splitting.", "Ru(PhEt)* has a ring that lies on the slab, and holds its Ru by only one carbon, so it's well on the way to splitting."]}, "run_times": ["a search for a fragment's poses with the learned potential PET-MAD (128 atoms): 1,362 s on 16 vCPUs (AMD EPYC).", "a search for a step's saddles with the learned potential PET-MAD (128 atoms): 1,828 s on 16 vCPUs (Intel Xeon).", "rev-vdW-DF2 search for a saddle and its ends in our DFT code, with the learned potential PET-MAD choosing the steps (128 atoms): 1,395 s on 16 vCPUs (Intel Xeon).", "rev-vdW-DF2 relaxation of a slab in our DFT code (100 atoms): 60 s on 16 vCPUs (AMD EPYC).", "rev-vdW-DF2 single point on a slab in our DFT code, with a search for lower electronic states, 3 runs (100 to 128 atoms): 44 to 998 s each on 16 vCPUs (AMD EPYC).", "r²SCAN+rVV10 single point on a slab in our DFT code, with a search for lower electronic states, 2 runs (100 to 128 atoms): 226 to 325 s each on 16 vCPUs (AMD EPYC).", "optB88-vdW single point on a slab in our DFT code, with a search for lower electronic states, 2 runs (100 to 128 atoms): 54 to 97 s each on 16 vCPUs (AMD EPYC).", "RPBE single point on a slab in our DFT code, with a search for lower electronic states, 2 runs (100 to 128 atoms): 59 to 70 s each on 16 vCPUs (AMD EPYC, Intel Xeon).", "searches for saddles and their ends with a learned potential, and not DFT (128 atoms): 60 s on one shared H100.", "rev-vdW-DF2 force constants of an adsorbate by finite differences in our DFT code, 5 runs (128 atoms): 1,499 to 5,590 s each on 16 vCPUs (AMD EPYC, Intel Xeon)."]}